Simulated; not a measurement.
{"formula": "TiCrMnIr", "space_group": "F-43m", "property": "plasma frequency and Fermi velocity", "method": {"name": "r²SCAN", "program": "The DFT code and BoltzTraP2 26.3.1", "known_error": "In our tests on 28 metals, its plasma frequencies missed the measured ones by 13% in the median and were mostly too high, most of all in the magnets Fe and FeSn, at 1.7 and 2.6 times the measured."}, "notes": ["BoltzTraP2 interpolated the bands from 286 irreducible k-points. The sums over the Fermi surface are at 300 K, without spin–orbit coupling. The plasma frequency is Drude's, unscreened. All electrons are taken to have one mean free path λ, which isn't calculated. Correlations that make electrons heavier are left out.", "These are the figures of the magnetic order that is given, and can change much with that order.", "The remaining notes are on the crystal's structure and ground state.", "r²SCAN can give a metal moments that are too large, or that the real one lacks, and can choose the wrong order."], "caution": "Some of these results are doubtful; see the notes after them.", "values": {"plasma_frequency_eV": 0.62, "rms_fermi_velocity_1e5_m_per_s": 2.76, "resistivity_times_mean_free_path_1e-16_ohm_m2": 390, "spin_polarisation_of_current_percent": -99}, "structure": {"cell": {"a": 6.115}, "sites": [["Ti", "4a", 0, 0, 0], ["Cr", "4c", 0.25, 0.25, 0.25], ["Mn", "4b", 0.5, 0.5, 0.5], ["Ir", "4d", 0.75, 0.75, 0.75]], "relaxed_in": "r²SCAN", "starting_structure": "a calculated one from the Alexandria database"}, "ground_state": {"method": "r²SCAN", "program": "dft", "energy_above_hull_meV_per_atom": 0, "magnetic_order": "ferrimagnetic"}, "notes_on_the_results": {"notes": ["The mean plasma frequency is 0.04 eV for the majority spin and 0.62 eV for the minority spin, which add in squares. In these sums the two spins have 0.00 and 0.03 states per eV and atom. With one relaxation time, the current's spin polarisation is 99%, in favour of the minority spin.", "In this method it has few carriers, whose number rests on a slight overlap of the bands, so these figures are only rough."]}, "run_times": {"this_property": ["r²SCAN single point with band energies, 5 runs (4 atoms, 15×15×15 k-mesh, spin-polarised): from 22 s (bands at 286 k-points) to 34 s (bands at 120 k-points) on 4 vCPUs, summing to 2.4 min.", "BoltzTraP2, band interpolation and Boltzmann transport, 3 runs (4 atoms, 9 bands): from 7 s (56 irreducible k-points) to 17 s (286 irreducible k-points) on 4 vCPUs (AMD EPYC), summing to 31 s.", "Together these used 12 vCPU-minutes."]}}